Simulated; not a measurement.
{"property": "capture of carriers at a defect's level", "host": "diamond", "formula": "C", "space_group": "Fd-3m", "defect": "Al on a site of C next to an interstitial H", "symbol": "Al_C–H_i", "level": "(-1/-2)", "series": ["Capture at the levels of Al_C–H_i in diamond", "Capture at the (-1/-2) level of Al_C in diamond, alone and with a neighbouring defect", "Capture at the (-1/-2) level of H_i in diamond, alone and with a neighbouring defect"], "method": "Every value is calculated by DFT, and not measured, in our plane-wave PAW DFT code. Each is under its method's name: the screened hybrid HSE06; DD-r²SCAN, which is r²SCAN with a share of 1/ε∞ = 0.173 of unscreened exact exchange; the middle-range hybrid HISS; or plain r²SCAN, whose gap is too narrow. The cell has 216 sites, on r²SCAN's lattice, with a shifted 2×2×2 k-mesh and smooth cutoffs centred on 480 eV (HSE06 and HISS) and 510 eV (DD-r²SCAN and r²SCAN). Each charge's start came from a search of many sites, shapes and spins in r²SCAN and HSE06, on an earlier build. HSE06 relaxed those starts. To find two states that a downhill path joins, one charge's structure is then given the other charge and relaxed. Each method relaxed both states at those spins, and followed each along the line through the minima, with closed shells kept unpolarised. Lower electronic states were searched for at both minima's structures, and not at the other points. The points take a looser SCF tolerance than the default, which moved a test's energy by under 0.2 meV. Where the carrier leaves its orbital on the defect, the difference of the two curves is extended as a straight line. Levels have Kumagai and Oba's correction (Phys. Rev. B 89, 195205), and count from that method's own band edges. Cross-sections follow Alkauskas, Yan and Van de Walle (Phys. Rev. B 90, 075202), on each method's anharmonic curves. All take HSE06's electron–phonon coupling with the bands within 26 meV of the edge, uncorrected for the cell's charge, and a point charge's Sommerfeld factor at HSE06's harmonic mean mass. That analysis is by our own code. There is no spin–orbit coupling, dispersion term, vibrational entropy or narrowing of the gap by vibrations.", "lab_check": {"result": "This kind missed most of the marks that were set before it was compared with measurements. Only its levels passed. The figures are HSE06's, mostly for Si, Ge and GaN, and no gate oxide or silicon nitride was checked.", "levels": "Passed in HSE06 and DD-r²SCAN, and missed in the other two. 55 of 57 were found, and missed by 0.13 eV on average (10% of the gap), and by up to 0.67. DD-r²SCAN's missed by 0.13, HISS's by 0.18 and r²SCAN's by 0.28. Differences within a host missed by 0.14 eV, which is 90% of their mean size, though those over 0.2 eV had the right sign in 93% of pairs. The only three in oxides (Ga₂O₃ and ZnO) were all about 0.4 eV too shallow (34 to 71% of their depth). HSE06's gaps of GaN and AlN are 8% too narrow, and the other hybrids' 5 to 16% too wide. Oxides' gaps may be further off.", "relaxation_energies": "Missed. 20 were too large by 0.17 eV on average (53% of the measured mean), as an offset and not a factor, and the other hybrids' were larger still. In GaN about 0.07 eV of that comes from how the measured ones are defined. Changes within a host were good to 28%, and those over 0.1 eV had the right sign in 96% of pairs. Ten phonon energies were 37% too low, largely as they leave out the ions beyond the cell.", "light": "Missed. All 16 energies were too low, by 0.45 eV on average (17%; DD-r²SCAN's missed by 12% and HISS's by 11%) and by up to 1.3 in ZnO, though changes over 0.2 eV within a host all had the right sign. Ten widths in GaN were within 11% on average, but their order was unreliable.", "cross_sections": "Missed badly. 30 of 44 got a value. The 16 that release under three times their relaxation energy were off by a median factor of 10, and by up to 10⁵. The other 14 were off by a median factor of about 6,000, and by up to 10¹⁰ or more, nearly all too low, as were all 7 at attractive centres.", "barriers": "Missed. The cross-sections' own had a value for only 11, which missed by 0.02 eV on average, or as much as their size. Of the 16 classical barriers on the curves, 8 were under 0.1 eV, and the rest were 0.12 to 2.3 eV. So a high barrier or a small cross-section here doesn't show that the real capture is slow."}, "known_error": "A random sample, of 69 levels of 25 defects, was repeated in HSE06 in a cell about twice as large, at one k-point. In gaps over 2 eV the levels moved by 0.3% of the gap on average, the relaxation energies by 1.5% of their mean and the barriers by 5% of theirs. In narrower gaps those were 1.3%, 7% and 27%, the last mostly in a few cases. Cross-sections typically moved under twofold, but at worst by over 10⁵ (in Ge). By the later, fuller set of those repeats, about one in nine distances between the minima, and one in seven Huang–Rhys factors, moved by 10% or more. Searching 26 crossings in all coordinates changed their barriers by about 20% of their mean, and lowered 5 by over 0.1 eV. In a small cell, VASP's HSE06 repeated 172 sums of the two relaxation energies to 0.3% of their mean in the wider gaps, and to 0.5% in the narrower. In one more it ended in another electronic state, and was 55% higher. A barrier that rests on an extended curve is rough. Searching 61 defects again, with three times the random moves, found a lower state at 7 of their 183 stable charges (4%).", "definitions": "Q is the mass-weighted distance along the straight line from the higher charge's minimum (x = 0) to the lower's (x = 1). A charge's relaxation energy is its energy at the other's structure above its own minimum. Its phonon energy is from the cell's curvature along Q about that minimum, and its Huang–Rhys factor counts the phonons in its relaxation. A barrier on the curves is the least classical energy at which the two states meet, with the carrier at its band's edge. Tunnelling or a crossing off the line can make a real activation energy far lower, and a repulsive centre's field adds to it. Marcus's is (released − λ)²/4λ, for the mean relaxation energy λ, where the two are within twofold. A capture is inverted if it releases more than the final charge's relaxation energy. Light's energies are vertical ones, between the level and that band's edge. They're given where they lie in the gap and both charges keep the carrier on the defect, and don't show that it glows. A width is at half height, for a Gaussian. It takes one vibration along the line for all those in the cell, and so is narrower than they would give wherever soft and stiff ones both take part. A cross-section is for direct capture by many phonons alone, into one final structure, and is the coefficient over √(3kT/m), with the density-of-states mass. It leaves out capture through excited or hydrogen-like states, other vibrations, Auger capture and light, so a real one can be far larger. The carrier is taken to be in its band, though many oxides trap holes by themselves. A host's atom between the sites, with an empty site beside it, has sometimes just swung aside by about 1 Å, with its bonds whole. A small v is a vacancy.", "notes_with_values_in_HSE06_unless_they_name_another_method": ["Some of these results are doubtful; see the notes after them."], "band_gap_eV": {"HSE06": 5.3, "DD-r²SCAN": 5.59, "HISS": 6.02, "r²SCAN": 4.36}, "level_above_valence_band_eV": {"HSE06": 4.89, "DD-r²SCAN": 5.08, "HISS": 5.42, "r²SCAN": 4.31}, "distance_between_the_minima_u½Å": {"HSE06": 0.54, "DD-r²SCAN": 0.52, "HISS": 0.55, "r²SCAN": 0.49}, "longest_move_of_an_atom_Å": {"HSE06": 0.16, "DD-r²SCAN": 0.16, "HISS": 0.16, "r²SCAN": 0.15}, "states": [{"charge": -1, "net_spin_μB": 1, "structure_in_HSE06": "One Al lies on a 4-fold site of C, with 4 C at 1.76 to 1.77 Å and 1 H at 1.91 Å. One H lies between the sites, with 2 C at 1.14 to 1.15 Å. Those two atoms are 1.91 Å apart. Of the host's other atoms, these have drawn apart: C–C from 1.54 to 2.26 Å.", "relaxation_energy_eV": {"HSE06": 0.21, "DD-r²SCAN": 0.2, "HISS": 0.22, "r²SCAN": 0.18}, "phonon_energy_meV": {"HSE06": 80, "DD-r²SCAN": 82, "HISS": 84, "r²SCAN": 81}, "Huang_Rhys_factor": {"HSE06": 2.6, "DD-r²SCAN": 2.5, "HISS": 2.7, "r²SCAN": 2.2}}, {"charge": -2, "net_spin_μB": 0, "structure_in_HSE06": "One Al lies on a 4-fold site of C, with 4 C at 1.73 to 1.78 Å and 1 H at 1.96 Å. One H lies between the sites, with 2 C at 1.10 to 1.25 Å. Those two atoms are 1.96 Å apart. Of the host's other atoms, these have drawn apart: C–C from 1.54 to 2.35 Å.", "relaxation_energy_eV": {"HSE06": 0.24, "DD-r²SCAN": 0.24, "HISS": 0.27, "r²SCAN": 0.2}, "phonon_energy_meV": {"HSE06": 81, "DD-r²SCAN": 84, "HISS": 84, "r²SCAN": 84}, "Huang_Rhys_factor": {"HSE06": 2.9, "DD-r²SCAN": 2.9, "HISS": 3.2, "r²SCAN": 2.4}}], "electron_capture": {"reaction": "Al_C–H_i(-1) + e⁻ → Al_C–H_i(-2)", "centre": "repulsive", "energy_released_eV": {"HSE06": 0.4, "DD-r²SCAN": 0.5, "HISS": 0.6, "r²SCAN": 0.04}, "barrier_on_the_curves_eV": {"HSE06": 0.03, "DD-r²SCAN": 0.06, "HISS": 0.09, "r²SCAN": 0.03}, "Marcus's_barrier_eV": {"HSE06": 0.04, "DD-r²SCAN": 0.09, "HISS": 0.12, "r²SCAN": 0.03}, "emitted_light_eV": {"HSE06": 0.17, "DD-r²SCAN": 0.26, "HISS": 0.33}, "absorbed_light_that_frees_the_carrier_eV": {"HSE06": 0.61, "DD-r²SCAN": 0.71, "HISS": 0.82, "r²SCAN": 0.22}, "direct_multiphonon_cross_section_at_300_K_cm²": {"HSE06": 4.6e-19, "DD-r²SCAN": 2.7e-19, "HISS": 2e-19, "r²SCAN": 1.4e-19}, "its_range_among_the_hybrids_in_decades": 0.4, "in_HSE06": {"coupling_eV_per_u½Å": 0.04, "coupling_taken_at": "Al_C–H_i(-2)", "Sommerfeld_factor_at_300_K": 0.00065, "coefficient_at_300_K_cm³_per_s": 7.7e-12, "cross_section_cm²": {"150 K": 4.9e-20, "450 K": 1.3e-18}, "its_activation_energy_near_300_K_eV": 0.07}}, "hole_capture": {"reaction": "Al_C–H_i(-2) + h⁺ → Al_C–H_i(-1)", "centre": "attractive", "energy_released_eV": {"HSE06": 4.89, "DD-r²SCAN": 5.08, "HISS": 5.42, "r²SCAN": 4.31}, "barrier_on_the_curves_eV": {"HSE06": "over 2.5", "DD-r²SCAN": "over 2.5", "HISS": "not found, as the level stops moving", "r²SCAN": "over 2.5"}, "Marcus's_barrier_eV": {"HSE06": "over 2.5", "DD-r²SCAN": "over 2.5", "HISS": "over 2.5", "r²SCAN": "over 2.5"}, "emitted_light_eV": {"HSE06": 4.69, "DD-r²SCAN": 4.88, "HISS": 5.2, "r²SCAN": 4.14}, "its_width_at_0_K_eV": {"HSE06": 0.27, "DD-r²SCAN": 0.27, "HISS": 0.28, "r²SCAN": 0.26}, "absorbed_light_that_frees_the_carrier_eV": {"HSE06": 5.13, "DD-r²SCAN": 5.32, "HISS": 5.69}, "doubts_on_the_cross_section": "In HSE06 the capture releases over three times its relaxation energy, where one vibration gives far too little, and other routes usually take over. An attractive centre often captures much faster through its hydrogen-like states.", "direct_multiphonon_cross_section_at_300_K_cm²": {"HSE06": "under 1e-24", "DD-r²SCAN": "under 1e-24", "r²SCAN": "under 1e-24"}, "in_HSE06": {"coupling_eV_per_u½Å": 0.038, "coupling_taken_at": "Al_C–H_i(-1)", "Sommerfeld_factor_at_300_K": 32.0}}, "agreement_between_methods": {"the_level_lies": {"in the gap's upper half": "HSE06, DD-r²SCAN, HISS and r²SCAN"}, "the_lower_barrier_on_the_curves_is": {"the electron's": "HSE06, DD-r²SCAN and r²SCAN"}, "the_electron's_capture_is": {"inverted": "HSE06, DD-r²SCAN and HISS", "not inverted": "r²SCAN"}, "the_hole's_capture_is": {"inverted": "HSE06, DD-r²SCAN, HISS and r²SCAN"}, "range_of_λ_among_the_hybrids_as_percent_of_its_mean": 11}, "atoms_in_HSE06": {"orbital_that_takes_the_carrier": "By Löwdin's projections at x = 0.5 and one k-point, which can make like atoms differ, it has 36% on C2 (mostly p) and 34% on C1 (mostly p), and 4% on the half of the atoms that is furthest from the defect.", "bonds_and_near_distances_that_change_most_Å_from_-1_to_-2": ["C2–H1 1.148 → 1.246", "C1–H1 1.144 → 1.102", "C2–C6 1.490 → 1.463", "C1–Al1 1.757 → 1.730", "C2–C7 1.490 → 1.463", "C3–Al1 1.766 → 1.783"], "columns": "atom | place at x = 0, in Å from the defect's middle | move to x = 1, in Å | moments at x = 0 and 1, in μB", "nearest_atoms": ["H1 | -0.66 0.20 -0.66 | -0.05 0.14 -0.05 | 0.04 0.00", "Al1 | 0.66 -0.20 0.66 | -0.04 0.03 -0.04 | 0.02 0.00", "C1 | -0.17 1.11 -0.17 | -0.01 0.03 -0.01 | 0.31 0.00", "C2 | -1.35 -0.42 -1.35 | -0.04 -0.05 -0.04 | 0.27 0.00", "C3 | 1.67 0.84 1.67 | -0.01 -0.02 -0.01 | 0.01 0.00", "C4 | 1.63 -1.22 -0.42 | 0.00 0.00 0.01 | 0.00 0.00", "C5 | -0.42 -1.22 1.63 | 0.01 0.00 0.00 | 0.00 0.00", "C6 | -2.10 -1.15 -0.29 | 0.00 0.00 -0.01 | 0.02 0.00", "C7 | -0.29 -1.15 -2.10 | -0.01 0.00 0.00 | 0.02 0.00"]}, "curves_in_HSE06": {"columns": "x | Q in u½Å | the cell's energy in eV above its own minimum, of Al_C–H_i(-1) | of Al_C–H_i(-2). Brackets mark a point that the curve leaves out, as one charge's electrons are changing their state there or before it, and a dash one that wasn't obtained.", "points": ["-3.49 | -1.89 | 2.542 | (4.155)", "-2.47 | -1.34 | 1.372 | 2.735", "-1.60 | -0.87 | 0.596 | 1.606", "-0.80 | -0.43 | 0.149 | 0.779", "0.00 | 0.00 | 0.000 | 0.238", "0.25 | 0.14 | 0.014 | 0.133", "0.50 | 0.27 | 0.054 | 0.058", "0.75 | 0.41 | 0.119 | 0.014", "1.00 | 0.54 | 0.206 | 0.000", "1.77 | 0.96 | 0.601 | 0.134", "2.65 | 1.43 | 1.252 | 0.587", "3.58 | 1.94 | 2.178 | 1.392", "4.56 | 2.47 | 3.464 | 2.600"]}, "host_crystal": {"primitive_cell_Å": ["0.0000 1.7799 -1.7799", "-1.7799 -1.7799 0.0000", "0.0000 1.7799 1.7799"], "supercell_matrix": [[-3, 0, 3], [-3, 0, -3], [-3, -6, -3]], "nearest_image_Å": 10.7, "means_over_directions_in_r²SCAN": {"optical_permittivity": 5.78, "static_permittivity": 5.78}, "masses_of_one_band_and_valley_in_HSE06": {"electron": {"density_of_states": 0.48, "harmonic_mean": 0.37}, "hole": {"density_of_states": 0.61, "harmonic_mean": 0.33}}}, "notes_on_the_results": {"notes_with_values_in_HSE06_unless_they_name_another_method": ["In the search for starts this pair at -1 and -2 lay above its separated parts at every Fermi level, so there it isn't bound, and would last only while they can't move.", "In HISS the level stops moving along the line before it reaches the valence band. An excited state, which an extended curve may follow, or other motions could still take it there, so this doesn't show that holes are captured slowly."]}, "run_times": ["HSE06 relaxation and search for lower electronic states in our DFT code, 3 runs (217 atoms): 31 to 35 s each on one H100.", "HSE06 in our DFT code: both charges' relaxations, the points of both curves, and the searches for lower electronic states (217 atoms): 263 s on one H100.", "HSE06 relaxation of the perfect supercell, and band edges in the primitive cell, in our DFT code (216 atoms): 11 s on one H200.", "HSE06 electron–phonon couplings with the band edges in our DFT code (217 atoms): 186 s on one H100.", "DD-r²SCAN in our DFT code: both charges' relaxations, the points of both curves, and the searches for lower electronic states (217 atoms): 283 s on one H100.", "DD-r²SCAN relaxation of the perfect supercell, and band edges in the primitive cell, in our DFT code (216 atoms): 16 s on one H200.", "HISS in our DFT code: both charges' relaxations, the points of both curves, and the searches for lower electronic states (217 atoms): 368 s on one H100.", "HISS relaxation of the perfect supercell, and band edges in the primitive cell, in our DFT code (216 atoms): 32 s on one H200.", "r²SCAN in our DFT code: both charges' relaxations, the points of both curves, and the searches for lower electronic states (217 atoms): 1,301 s on 32 vCPUs (Intel Xeon 6975P-C).", "r²SCAN relaxation of the perfect supercell, and band edges in the primitive cell, in our DFT code (216 atoms): 22 s on 32 vCPUs (AMD EPYC)."]}